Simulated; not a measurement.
{"formula": "KNp(SO4)2", "space_group": "P-1", "property": "Mössbauer parameters", "of": {"nucleus": "237Np"}, "method": {"name": "r²SCAN", "program": "dft", "known_error": "In our tests its isomer shifts missed 6 measured ones by 6 mm/s on average, of a range of 92."}, "notes": ["The parameters are for atoms at rest. They are calculated with harder PAW data than usual. Velocities are for the γ ray of 59.54 keV. They are calculated without the U, on the structure and in the magnetic order that r²SCAN+U gave. The coupling is eQVzz, for the ground level's tabulated quadrupole moment Q of +3886 mb (Stone, IAEA, INDC(NDS)-0833, 2021).", "The isomer shift is against NpAl₂, from the density at the nucleus by a straight line that is fitted to the measured shifts of 6 sites. So few sites, of which only one is in a metal, make the known error itself unsure. The one of Np(VI) was missed by 16 mm/s when it was left out of the fit. We haven't compared this nucleus's calculated couplings with measured ones.", "Spin–orbit coupling is left out, which can move the gradients at and beside Np. In our tests it moved some heavy elements' by next to nothing, and Bi's in Bi₂Se₃ by over half.", "The gradients are those of the magnetic state, whose order, uneven filling of the orbitals or slight distortion can give a site a gradient or an asymmetry that the structure's symmetry forbids.", "The line was fitted to shifts from −57 to +35 mm/s, so one outside that range may be further off.", "The remaining notes are on the crystal's structure and ground state.", "The ground state's moments on neptunium are the spins alone, without the orbital moments that spin–orbit coupling brings. The real moments on neptunium, and their order, may be quite different, or they may vanish.", "With spin–orbit coupling a gap in r²SCAN+U is usually too narrow, so it needn't be nearer the real one than the gap without.", "r²SCAN+U can choose the wrong magnetic order, or give one to a crystal that really has none."], "caution": "The crystal's structure or ground state is in some doubt; see the notes after the results.", "structure": {"cell": {"a": 5.44, "b": 7.008, "c": 8.392, "alpha": 86.29, "beta": 88.02, "gamma": 88.44}, "sites": [["K", "2i", 0.2479, 0.3479, 0.1808], ["Np", "2i", 0.318, 0.1802, 0.697], ["S", "2i", 0.2239, 0.6928, 0.5471], ["S", "2i", 0.2408, 0.8274, 0.0706], ["O", "2i", 0.0153, 0.7158, 0.1039], ["O", "2i", 0.0273, 0.2263, 0.4789], ["O", "2i", 0.2152, 0.549, 0.6823], ["O", "2i", 0.2313, 0.9253, 0.9109], ["O", "2i", 0.269, 0.9611, 0.1988], ["O", "2i", 0.327, 0.6108, 0.401], ["O", "2i", 0.3912, 0.8513, 0.5794], ["O", "2i", 0.4614, 0.6961, 0.0776]], "relaxed_in": "r²SCAN+U (U = 1 eV on Np)", "starting_structure": "a measured one from the Crystallography Open Database"}, "values": {"sites": {"Np": {"isomer_shift_mm_per_s": 38, "quadrupole_coupling_mm_per_s": null}}}, "ground_state": {"method": "r²SCAN+U", "program": "dft", "energy_above_hull_meV_per_atom": 0, "magnetic_order": "ferromagnetic", "kind_of_order_is_decided_in_this_method": false}, "notes_on_the_results": {"notes": ["At Np the calculation gives a quadrupole coupling eQVzz of −27.97 mm/s, from Vzz = −14.3 towards a neighbouring O and η = 0.90, with Vzz in 10²¹ V/m².", "No quadrupole coupling is given as a value, since the f shell may be partly filled, and this calculation can't be relied on for which of its orbitals are filled.", "No hyperfine field is given, since at Np it usually comes mostly from the 5f electrons' orbital moment, which needs spin–orbit coupling.", "The remaining notes are on the crystal's structure and ground state.", "The magnetic order is undecided, since the lowest states are too close to rank with confidence.", "The gap depends on the order: in r²SCAN+U and on the same k-points, another state, with opposed spins and no net moment, has a gap that is 0.06 eV wider.", "The electrons with a U may settle in several states, and this is the lowest that a search found in this cell."]}, "run_times": {"this_property": ["r²SCAN single point, 2 runs (24 atoms, spin-polarised): 25 s (32 k-points) and 73 s (120 k-points) on 16 vCPUs (AMD EPYC).", "r²SCAN single point with electric field gradients (24 atoms, 120 k-points, spin-polarised, 800 eV cutoff): 2.3 min on 16 vCPUs (AMD EPYC).", "Together these used 63 vCPU-minutes."]}}